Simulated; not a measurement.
{"step": "a step that breaks As8–H249 and forms As4–H249, which the search gave in place of As• + HF → As–F + H", "site": "a dangling bond on As, backed by one As, one Ga and one In", "place": "1.4 Å into the In₀.₅Ga₀.₅As from interface 2, the lower As-terminated (001) face of In₀.₅Ga₀.₅As under Al₂O₃", "stack": "Al₂O₃ on As-terminated In₀.₅Ga₀.₅As(001)", "model": "The clean cell has 247 atoms and is 11.8 × 11.7 Å in the plane. It repeats 20 Å of In₀.₅Ga₀.₅As and 12 Å of amorphous Al₂O₃, with no vacuum. The cell is a periodic stack of 20 Å of In₀.₅Ga₀.₅As(001), at its own r²SCAN lattice in the plane, and 12 Å of amorphous Al₂O₃, of about 3.2 g/cm³. The alloy is ordered, with In and Ga in alternate planes that are normal to the interface. The channel's two faces have 13 As–Al and 4 As–H bonds, and 4 As–As between their own atoms. The film has just enough oxygen to close every shell. The learned potentials NEP89 and PET-MAD melted the film and cooled it over about 110 ps, with restraints that kept the faces' chosen bonds, the layers and a small dipole, and kept it from crystallising. It was chosen from several such quenches for a clean gap and a weak field in the channel, in r²SCAN. r²SCAN made and undid 12 defects in it, to let it settle, and relaxed its atoms and its period. A real interface has many local structures, and this is only one model. Its faces' As was allowed to bond to the film's metal but not to O, which sets a large dipole. Seven As atoms there are threefold. In HSE06 the film's bands, and probably its defects' levels with them, lie 1.7 eV lower against the channel than on a cation-terminated (001) face, and the barrier for electrons is 1.1 eV in place of 2.8. Measured barriers are nearer the latter.", "method": "Plane-wave PAW DFT in our DFT code, with waves that fade out about a cutoff of 510 eV and end at 561, the one k-point (¼, ¼, ¼) and 0.01 eV of Gaussian smearing. A model of springs sketched routes for this step, with its possible partners and the sides from which they meet. PET-MAD and another learned potential followed those, and proposed 4 routes. The meta-GGA r²SCAN took a single point at each one's top, and relaxed the ends of each, with all atoms free in a fixed lattice. It ran a climbing-image nudged elastic band of five inner images on 1 of them. That path dipped under an end, so it was run again from the dip. The screened hybrid HSE06 then relaxed that route's ends and band again. The values in the double range-separated hybrid HISS and the long-range corrected hybrid LC-ωPBE are single points on HSE06's structures. The values in r²SCAN+rVV10 and the GGA RPBE are single points on r²SCAN's structures. The periodic images of each stage's fitted dipole are removed by this study's own model of layered dielectrics. Every functional's start, top and end were solved with a search for lower electronic states. This is one step at one site of one model, and another mechanism can be lower. The energies have no vibrations, tunnelling or temperature.", "known_errors": "Against 10 measured activation energies of H₂'s reaction with dangling bonds and of the H's loss, with zero-point terms, HSE06 was 0.35 eV off on average (16% of their size). That missed our marks, but beat predicting no change between like cases. The others' mean misses were: HISS 0.36 eV (17%), r²SCAN 0.39 eV (18%). At the Si and Ge of a channel, its barriers counted from H₂ in the gas were on average 0.33 eV too low (21%), and its energies to free an H atom 0.48 eV too high (18%). Some of the measured barriers count from H₂ dissolved in the oxide, which could move that first error by 0.1 eV (6%) either way. Those are all in Si, SiGe, SiC or SiO₂, and no other material's, passivant's or step's energy was checked. In 162 cases drawn at random, a wider search from another seed found a top over 0.1 eV lower in r²SCAN for 11, by up to 1.05 eV (65% of its barrier). In 124 cases, VASP's r²SCAN barrier on the same structures differed by 0.01 eV on average (0.9%). A site alone was relaxed once from the clean stack's structure, with no search for lower forms. ", "notes": ["The path was begun for the named step, so a more direct one between these ends can be much lower.", "In HSE06 and r²SCAN the step between the relaxed ends differs from its name, as F248–H249 is parted at both ends and As8–F248 is parted at both ends.", "In HSE06 and r²SCAN the H that is given off ends bonded to As4, and not as a free atom.", "In HSE06 the path passes a well of at least 0.69 eV, so it is more than one step, and only one of its tops was climbed.", "In r²SCAN the path passes a well of at least 0.40 eV, so it is more than one step, and only one of its tops was climbed.", "In r²SCAN another route's end, with the products placed otherwise, lies 0.21 eV under this one's, so the barrier from there is that much higher."], "conventions": "The reaction energy is the end's less the start's. Each is this route's own local minimum, with the reactants or the products side by side, and their lowest form can lie well under it. Atoms keep their numbers in the clean stack, but for added ones and the site's own H, which follow those, and z runs across the layers. Each near atom is given in one periodic image, so a bond may cross the cell's edge. An IAO charge is an atom's charge in our DFT code's intrinsic atomic orbitals.", "bonds_in_HSE06": {"broken": ["As8–H249"], "formed": ["As4–H249"]}, "reverse_barrier_eV": {"HSE06": 2.17, "HISS": 2.46, "LC-ωPBE": 2.88, "r²SCAN": 2.08, "r²SCAN+rVV10": 2.05, "RPBE": 1.85}, "reaction_energy_between_the_separated_parts_eV": {"HSE06": 2.02, "HISS": 1.98, "LC-ωPBE": 1.87, "r²SCAN": 1.91, "r²SCAN+rVV10": 1.81, "RPBE": 2.25}, "agreement_of_the_functionals": {"spread_of_the_barrier": "1.20 eV, or 56% of HSE06's barrier", "all_give_the_reaction_energy_one_sign": false}, "paths": {"HSE06": {"distance_along_it_angstrom": [0.0, 1.56, 2.59, 4.2, 6.05, 8.56, 10.26], "uncorrected_energy_eV": [0.0, 0.7, 0.01, 0.3, 2.16, 1.64, -0.02], "lengths_angstrom": {"As4–H249": [5.71, 4.84, 5.64, 5.2, 4.39, 2.05, 1.51], "As8–F248": [3.06, 3.04, 3.08, 3.07, 2.74, 2.81, 2.79], "As8–H249": [1.49, 1.5, 1.49, 1.5, 1.95, 4.26, 5.34], "F248–H249": [1.99, 2.17, 2.1, 1.83, 2.68, 3.56, 4.54]}}, "r²SCAN": {"distance_along_it_angstrom": [0.0, 1.49, 2.97, 4.26, 5.59, 6.73, 8.01], "uncorrected_energy_eV": [0.0, 0.54, 2.0, 1.03, 1.44, 0.61, -0.09], "lengths_angstrom": {"As4–H249": [5.71, 5.01, 4.4, 3.91, 2.69, 1.58, 1.5], "As8–F248": [3.07, 3.04, 2.73, 2.77, 2.78, 2.8, 2.79], "As8–H249": [1.49, 1.5, 1.95, 3.2, 3.88, 4.58, 5.36], "F248–H249": [1.96, 1.88, 2.63, 3.21, 3.34, 3.71, 4.51]}}}, "hydrogen's_vibrations_in_r²SCAN": {"moving_atoms_with_all_others_held": ["H249"], "harmonic_modes_per_cm": {"start": [515, 642, 2291], "top": ["1097i", 689, 964], "end": [593, 605, 2194]}, "zero_point_energy_to_add_eV": {"barrier": {"H": -0.111, "D": -0.079}, "reverse_barrier": {"H": -0.108, "D": -0.076}, "reaction_energy": {"H": -0.004, "D": -0.003}}}, "electrons_in_HSE06": {"gap of In₀.₅Ga₀.₅As, eV": 0.52, "start": {"iao_charges": {"F248": -0.61, "H249": 0.06, "As8": 0.1}, "hirshfeld_spins": {"As1": 0.75}, "localised orbitals over the valence edge of In₀.₅Ga₀.₅As": [{"eV": 0.64, "spin": "down", "filling": 0.0, "largest_shares": {"As1": 0.61}}]}, "top": {"iao_charges": {"F248": -0.6, "H249": 0.07, "As8": 0.15}, "hirshfeld_spins": {"As8": 0.56}, "localised orbitals over the valence edge of In₀.₅Ga₀.₅As": [{"eV": 0.37, "spin": "down", "filling": 0.0, "largest_shares": {"As8": 0.39, "In11": 0.07, "As24": 0.07}}]}, "end": {"iao_charges": {"F248": -0.6, "H249": 0.01, "As8": 0.13}, "hirshfeld_spins": {"As8": 0.58}, "localised orbitals over the valence edge of In₀.₅Ga₀.₅As": [{"eV": 0.54, "spin": "down", "filling": 0.0, "largest_shares": {"As8": 0.4, "Ga14": 0.07, "As23": 0.06}}]}}, "ends_in_HSE06": {"start": [{"atom": "F248", "bonds_angstrom": {"Al182": 1.712}}, {"atom": "H249", "bonds_angstrom": {"As8": 1.491}}, {"atom": "As8", "bonds_angstrom": {"H249": 1.491, "As7": 2.451, "Ga14": 2.538, "In11": 2.662}, "bond_angles_degrees": [95.8, 102.7, 107.4, 112.0, 118.0, 118.3]}], "end": [{"atom": "F248", "bonds_angstrom": {"Al182": 1.708}}, {"atom": "H249", "bonds_angstrom": {"As4": 1.506}}, {"atom": "As8", "bonds_angstrom": {"As7": 2.454, "Ga14": 2.564, "In11": 2.64}, "bond_angles_degrees": [100.0, 114.5, 119.2]}]}, "near_atoms_in_HSE06_angstrom": {"start": {"H249": [-1.32, 1.64, -1.05], "As8": [-1.65, 1.41, 0.39], "As3": [1.35, -1.76, 0.16], "In11": [0.51, 0.35, 1.53], "F248": [0.38, 2.47, -1.65], "O156": [-0.23, -0.93, -2.71], "As7": [-3.07, -0.54, 0.01], "Al111": [-2.13, -0.85, -2.47], "O167": [-2.21, 0.78, -3.1], "O131": [3.12, 0.73, -2.89], "As19": [2.06, 1.87, 2.99], "Al173": [0.07, -0.12, -4.28], "Al182": [0.16, 3.03, -3.25], "Ga12": [3.31, -2.52, 1.58], "As4": [4.18, 1.06, 0.36], "Ga14": [-2.69, 3.46, 1.47], "As1": [2.16, 4.7, 0.04], "O136": [0.66, 1.55, -4.28], "O241": [-1.58, 3.48, -2.91], "Ga10": [3.49, 3.16, 1.42], "Al233": [-2.88, 2.34, -3.28], "Al218": [4.39, 1.53, -1.94], "O159": [1.95, 3.48, -3.31], "As23": [-3.93, 1.91, 2.97], "Al124": [2.48, 1.85, -4.22], "In15": [-5.36, 0.43, 1.31], "Al130": [2.96, 4.49, -2.29], "As20": [4.88, -1.08, 2.92], "O205": [-4.04, 3.47, -2.5], "O207": [-0.17, 4.06, -4.91]}, "top, those over 0.1 Å from the start": {"H249": [0.0, 0.0, 0.0], "As8": [-1.44, 1.29, 0.28], "As3": [1.26, -1.61, 0.03], "In11": [0.65, 0.43, 1.92], "F248": [0.17, 1.93, -1.85], "O156": [-0.32, -0.93, -2.79], "O167": [-2.32, 0.77, -3.13], "As19": [2.25, 2.04, 3.08], "Al182": [0.09, 2.9, -3.25], "Ga12": [3.33, -2.35, 1.58], "As4": [4.22, 1.15, 0.39], "Ga14": [-2.51, 3.58, 1.46], "As1": [1.72, 4.33, -0.06], "O136": [0.64, 1.52, -4.41], "Ga10": [3.46, 3.33, 1.27], "O159": [1.84, 3.39, -3.24], "As23": [-3.78, 1.97, 2.88], "In15": [-5.28, 0.52, 1.25], "Al130": [2.85, 4.45, -2.22], "As20": [4.95, -0.96, 2.91]}, "end, those over 0.1 Å from the start": {"H249": [3.58, 0.45, 0.77], "As8": [-1.62, 1.52, 0.27], "In11": [0.48, 0.46, 1.47], "F248": [0.17, 1.93, -1.83], "Al182": [0.08, 2.89, -3.25], "As4": [4.54, 1.54, 0.37], "Ga14": [-2.6, 3.58, 1.45], "As1": [1.68, 4.34, -0.07], "O136": [0.64, 1.5, -4.4], "Ga10": [3.31, 3.46, 1.45], "O159": [1.84, 3.39, -3.24], "As23": [-3.82, 1.99, 2.96], "In15": [-5.21, 0.36, 1.43], "Al130": [2.85, 4.46, -2.22]}}, "other_routes_in_r²SCAN": ["Both its ends relaxed to the same bonds."], "run_times": ["r²SCAN relaxation in our DFT code (247 atoms): 162 s on 16 vCPUs (AMD EPYC).", "r²SCAN single point with a search for lower states in our DFT code, 2 runs (246 to 247 atoms): 108 to 149 s each on 32 vCPUs (AMD EPYC).", "sketches of the reaction's routes from a model of springs: 2 s on 2 vCPUs (AMD EPYC).", "searches for saddles and their ends with a learned potential, and not DFT (248 atoms): 55 s on one shared H100.", "r²SCAN single point in our DFT code, 4 runs (248 atoms): 168 to 406 s each on 16 vCPUs (AMD EPYC, Intel Xeon, Intel Xeon 6975P-C).", "r²SCAN relaxation of a reaction's end in our DFT code, 9 runs (246 to 248 atoms): 408 to 1,211 s each on 16 vCPUs (AMD EPYC 9755, Intel Xeon, Intel Xeon 6975P-C).", "search of the reaction's routes with the learned potential PET-MAD (248 atoms): 838 s on 16 vCPUs (Intel Xeon).", "r²SCAN elastic band in our DFT code (248 atoms): 9,432 s on 32 vCPUs (Intel Xeon).", "r²SCAN relaxation of a reaction's end in our DFT code, 3 runs (247 to 248 atoms): 16 to 20 s each on one H100.", "r²SCAN elastic band in our DFT code (248 atoms): 160 s on one H100.", "r²SCAN single point with a search for lower states in our DFT code, 4 runs (247 to 248 atoms): 20 to 26 s each on one H100.", "HSE06 relaxation in our DFT code (247 atoms): 280 s on 32 vCPUs (AMD EPYC).", "HSE06 single point with a search for lower states in our DFT code, 2 runs (246 to 247 atoms): 49 to 54 s each on one H200.", "HSE06 relaxation of a reaction's end in our DFT code, 3 runs (247 to 248 atoms): 23 to 39 s each on one H100.", "HSE06 elastic band in our DFT code (248 atoms): 537 s on one H100.", "HSE06 single point with a search for lower states in our DFT code, 4 runs (247 to 248 atoms): 56 to 65 s each on one H100.", "HSE06 relaxation of a reaction's end in our DFT code (246 atoms): 35 s on one H200.", "HISS single point with a search for lower states in our DFT code, 4 runs (247 to 248 atoms): 70 to 82 s each on one H100.", "HISS single point with a search for lower states in our DFT code, 2 runs (246 to 247 atoms): 68 to 81 s each on one H200.", "RPBE single point with a search for lower states in our DFT code, 4 runs (247 to 248 atoms): 14 to 19 s each on one H100.", "RPBE single point with a search for lower states in our DFT code, 2 runs (246 to 247 atoms): 78 to 129 s each on 32 vCPUs (AMD EPYC).", "r²SCAN+rVV10 single point with a search for lower states in our DFT code, 4 runs (247 to 248 atoms): 18 to 23 s each on one H100.", "r²SCAN+rVV10 single point with a search for lower states in our DFT code, 2 runs (246 to 247 atoms): 88 to 212 s each on 32 vCPUs (AMD EPYC, Intel Xeon).", "LC-ωPBE single point with a search for lower states in our DFT code, 4 runs (247 to 248 atoms): 156 to 187 s each on one H100.", "LC-ωPBE single point with a search for lower states in our DFT code, 2 runs (246 to 247 atoms): 117 to 145 s each on one H200.", "r²SCAN displacements of hydrogen in our DFT code, 3 runs (248 atoms): 982 to 1,509 s each on 16 vCPUs (AMD EPYC 9755)."]}